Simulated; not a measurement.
{"formula": "BaIn2Sb", "space_group": "P4mm", "property": "plasma frequency and Fermi velocity", "method": {"name": "r²SCAN+rVV10", "program": "The DFT code and BoltzTraP2 26.3.1", "known_error": "In our tests on 28 metals, its plasma frequencies missed the measured ones by 13% in the median and were mostly too high, most of all in the magnets Fe and FeSn, at 1.7 and 2.6 times the measured."}, "notes": ["BoltzTraP2 interpolated the bands from 356 irreducible k-points. The sums over the Fermi surface are at 300 K, without spin–orbit coupling. The plasma frequency is Drude's, unscreened. All electrons are taken to have one mean free path λ, which isn't calculated. Correlations that make electrons heavier are left out."], "values": {"plasma_frequency_eV": 2.96, "rms_fermi_velocity_1e5_m_per_s": 7.1, "resistivity_times_mean_free_path_1e-16_ohm_m2": 40.8, "lowest_plasma_frequency_eV": 0.88, "highest_plasma_frequency_eV": 3.57, "resistivity_times_mean_free_path_along_best_axis_1e-16_ohm_m2": 28.3, "resistivity_times_mean_free_path_along_worst_axis_1e-16_ohm_m2": 342}, "structure": {"cell": {"a": 4.564, "c": 6.369}, "sites": [["Ba", "1a", 0, 0, 0], ["In", "2c", 0.5, 0, 0.4528], ["Sb", "1b", 0.5, 0.5, 0.7848]], "relaxed_in": "r²SCAN+rVV10", "starting_structure": "a calculated one from the Alexandria database"}, "ground_state": {"method": "r²SCAN+rVV10", "program": "dft", "energy_above_hull_meV_per_atom": 77, "magnetic_order": "none"}, "notes_on_the_results": {"notes": ["The plasma frequency is 3.57 eV in the ab plane and 0.88 along c, with a root mean square of 2.96. On their own k-mesh, these sums have 0.22 states per eV and atom at the Fermi level.", "The resistivity times λ is 28.3 × 10⁻¹⁶ Ω m² in the ab plane and 342 along c, with a harmonic mean of 40.8."]}, "run_times": {"this_property": ["r²SCAN+rVV10 single point with band energies, 2 runs (4 atoms, 360 k-points): 14 s (bands at 60 k-points) and 16 s (bands at 160 k-points) on 4 vCPUs (AMD EPYC).", "r²SCAN+rVV10 single point with band energies, 3 runs (4 atoms, 360 k-points): from 7 s (bands at 356 k-points) to 9 s (bands at 320 k-points) on 16 vCPUs (AMD EPYC), summing to 24 s.", "BoltzTraP2, band interpolation and Boltzmann transport, 3 runs (4 atoms, 2 bands): from 4 s (356 irreducible k-points) to 6 s (160 irreducible k-points) on 4 vCPUs, summing to 15 s.", "Together these used 9.4 vCPU-minutes."]}}